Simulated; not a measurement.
{"formula": "LiZnN", "space_group": "F-43m", "property": "relaxed structure and ground state", "method": {"name": "revPBE", "program": "dft", "in_general": "The crystal is relaxed with density functional theory in a plane-wave PAW code, using revPBE, a GGA functional, with spin. DFT starts from a learned potential's guess (PET-MAD or PET-OMat) where that lies near the starting structure, and from the starting structure too where the guess goes far. A few collinear magnetic orders are tried wherever a moment survives, and the relaxation keeps the starting symmetry unless such an order lowers it. All this is at 0 K, for perfectly ordered crystals, without zero-point energy, spin–orbit coupling, a Hubbard U or long-range dispersion forces."}, "structure": {"cell": {"a": 4.965}, "sites": [["Li", "4a", 0, 0, 0], ["Zn", "4b", 0.5, 0.5, 0.5], ["N", "4c", 0.25, 0.25, 0.25]], "relaxed_in": "revPBE", "starting_structure": "a measured one from the Crystallography Open Database", "before_relaxation": {"space_group": "F-43m", "cell": {"a": 4.877}, "sites": [["Li", "4a", 0, 0, 0], ["Zn", "4b", 0.5, 0.5, 0.5], ["N", "4c", 0.25, 0.25, 0.25]]}}, "values": {"volume_Å3_per_atom": 10.2, "density_g_per_cm3": 4.68, "formation_energy_eV_per_atom": -0.155, "band_gap_eV": 0.43, "least_direct_gap_eV": 0.43, "magnetic_order": "none"}, "measured": ["Measured at an unlisted temperature: a = 4.877 Å (Juza and Hund, Naturwissenschaften 33, 121, 1946; COD 1528616). Cells that old were often given in kX units, and so may be 0.2% too short. The relaxed volume is 5.5% larger."], "notes_on_the_results": {"notes": ["Relaxed LiZnN: space group F-43m, 3 atoms in the primitive cell, 10.20 Å³ per atom, 4.68 g/cm³", "Neighbours: Li has 4 N at 2.15 Å and 6 Zn at 2.48 Å [LiN₄ tetrahedron]. Zn has 4 N at 2.15 Å and 6 Li at 2.48 Å [ZnN₄ tetrahedron]. N has 4 Li at 2.15 Å and 4 Zn at 2.15 Å [NLi₄Zn₄ cube]. The shortest Li–Li distance is 3.51 Å and Zn–Zn 3.51 Å.", "Formation energy: −0.155 eV per atom, from bcc Li (space group Im-3m), hcp Zn (space group P6_3/mmc) and N₂ molecules.", "Magnetism: no moments survive from a start with parallel spins.", "Band gap (revPBE): 0.43 eV, direct, at Γ."]}, "run_times": {"this_calculation": ["revPBE single point, 3 runs (3 atoms): from 3 s (12×12×12 k-mesh) to 4 s (11×11×11 k-mesh) on 4 vCPUs, summing to 11 s.", "revPBE relaxation (3 atoms, 9×9×9 k-mesh, 5 steps): 4 s on 4 vCPUs (AMD EPYC).", "revPBE single point with band energies, 2 runs (3 atoms, 9×9×9 k-mesh): 3 s (bands at 2 k-points) and 6 s (bands at 132 k-points) on 4 vCPUs.", "Together these used 96 vCPU-seconds."]}}